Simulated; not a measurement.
{"formula": "CaLuO(BO3)", "space_group": "Pnma", "property": "lattice thermal conductivity", "of": {"temperature_K": 600}, "method": {"name": "the phonons' Boltzmann equation with three-phonon, four-phonon and isotope scattering, and wave-like tunnelling between branches, on forces from r²SCAN", "program": "The DFT code, phono3py 4.13 and FourPhonon 1.3, with our own scripts for the force constants", "known_error": "In our test of r²SCAN near 300 K on 7 crystals with such strongly damped phonons, it was typically a factor of 1.4 from the measured value, and mostly too low."}, "notes": ["The crystal is taken as perfectly ordered, and any mixing of its elements on one kind of site, as in a solid solution, would usually lower the conductivity, and greatly if their masses differ widely.", "The conductivity is a mean over directions, for the perfect lattice as it is at 0 K, whether or not that survives to this temperature.", "The force constants were fitted to the forces in 50 randomly displaced supercells, with Born charges found by perturbation theory with r²SCAN.", "The strongest bonds set the cubic forces' share, which says little of a loosely held atom.", "The carriers' medians are weighted by the heat that each mode carries, and that of the free path needn't be the product of the other two. These medians follow whichever modes still carry the heat, so more scattering can raise them.", "The carriers' speed along a direction is only its part that way, and the figures that name no direction are of the mean.", "Branches are counted from the lowest at each wavevector.", "The phonons' mesh has 165 wavevectors, and a listed mode's share of the heat is that of all its equivalent wavevectors together. The modes nearest Γ also stand for the longer waves that the mesh misses, so their shares, and those of the lowest frequencies, depend on the mesh. The four-phonon rates are sampled at random, so the lifetime and share of a mode that is scattered mostly that way can be far off.", "Tunnelling between branches is in the conductivity, and is left out of the shares of the heat and of the medians.", "Wavevectors q are in the reciprocal axes of the conventional cell.", "The remaining notes are on the crystal's structure and ground state.", "The gap in r²SCAN is typically 20 to 30% too narrow, by our tests."], "caution": "Some of these results are doubtful; see the notes after them.", "structure": {"cell": {"a": 10.396, "b": 3.51, "c": 9.467}, "sites": [["Ca", "4c", 0.0851, 0.25, 0.1636], ["Lu", "4c", 0.1093, 0.25, 0.5872], ["B", "4c", 0.2016, 0.25, 0.8676], ["O", "4c", 0.0082, 0.25, 0.3839], ["O", "4c", 0.0684, 0.25, 0.8573], ["O", "4c", 0.2587, 0.25, 0.9987], ["O", "4c", 0.2728, 0.25, 0.7442]], "relaxed_in": "r²SCAN", "starting_structure": "a guess, made by putting other elements into another crystal's structure, and relaxing or resizing it with learned potentials"}, "values": {"conductivity_W_per_m_K": 1.7, "conductivity_by_axis_W_per_m_K": {"a": 1.1, "b": 2.2, "c": 1.7}, "isotopically_pure_conductivity_W_per_m_K": 1.7, "conductivity_in_100_nm_grains_W_per_m_K": 1.4, "conductivity_by_axis_within_one_100_nm_grain_W_per_m_K": {"a": 1.0, "b": 2.0, "c": 1.3}, "frequency_below_which_heat_is_carried_in_100_nm_grains_cm-1": {"50%": 71, "90%": 412}, "percent_of_heat_by_the_lowest_three_branches_in_100_nm_grains": 50, "lattice_thermal_diffusivity_mm2_per_s": 0.56, "isochoric_heat_capacity_MJ_per_m3_K": 2.96, "heat_carriers": {"median_free_path_nm": 8.6, "median_speed_km_per_s": 2.6, "median_lifetime_ps": 3.0, "percent_of_heat_capacity_that_carries_half_the_heat": 0.52}, "heat_carriers_along_the_best_direction": {"median_speed_km_per_s": 2.4, "median_lifetime_ps": 1.2, "percent_of_heat_capacity_that_carries_half_the_heat": 1.0}, "heat_carriers_along_the_worst_direction": {"median_speed_km_per_s": 2.3, "median_lifetime_ps": 3.5, "percent_of_heat_capacity_that_carries_half_the_heat": 0.13}, "frequency_below_which_heat_is_carried_cm-1": {"50%": 55, "90%": 312}, "percent_of_heat_by_frequency_cm-1": {"0 to 50": 48, "50 to 100": 18, "100 to 150": 9, "150 to 200": 7, "200 to 250": 5, "250 to 300": 3, "300 to 350": 2, "350 to 400": 1, "400 to 450": 2, "450 to 500": 2, "over 500": 5}, "percent_of_heat_by_branch": {"1": 23, "2": 22, "3": 14, "4": 2, "5": 3, "6": 2, "7 to 84": 34}, "modes_that_carry_the_most_heat": [{"branch": 1, "at": "q = (0, 0, 1/5)", "equivalent_wavevectors": 2, "frequency_cm-1": 19, "speed_km_per_s": 2.6, "lifetime_ps": 77, "percent_of_heat": 8.4}, {"branch": 2, "at": "q = (0, 1/11, 0)", "equivalent_wavevectors": 2, "frequency_cm-1": 23, "speed_km_per_s": 2.7, "lifetime_ps": 30, "percent_of_heat": 4.7}, {"branch": 2, "at": "q = (0, 1/11, 1/5)", "equivalent_wavevectors": 4, "frequency_cm-1": 37, "speed_km_per_s": 3.4, "lifetime_ps": 10.0, "percent_of_heat": 4.2}, {"branch": 3, "at": "q = (0, 1/11, 0)", "equivalent_wavevectors": 2, "frequency_cm-1": 47, "speed_km_per_s": 5.2, "lifetime_ps": 6.6, "percent_of_heat": 4.0}, {"branch": 2, "at": "q = (0, 0, 1/5)", "equivalent_wavevectors": 2, "frequency_cm-1": 29, "speed_km_per_s": 4.0, "lifetime_ps": 14, "percent_of_heat": 3.8}, {"branch": 1, "at": "q = (0, 1/11, 0)", "equivalent_wavevectors": 2, "frequency_cm-1": 23, "speed_km_per_s": 2.8, "lifetime_ps": 19, "percent_of_heat": 3.3}, {"branch": 3, "at": "q = (0, 1/11, 1/5)", "equivalent_wavevectors": 4, "frequency_cm-1": 56, "speed_km_per_s": 4.5, "lifetime_ps": 4.2, "percent_of_heat": 3.2}, {"branch": 1, "at": "q = (1/3, 0, 1/5)", "equivalent_wavevectors": 4, "frequency_cm-1": 31, "speed_km_per_s": 2.1, "lifetime_ps": 14, "percent_of_heat": 2.8}], "heat_capacity_weighted_anharmonic_linewidth_percent_of_frequency": 7.2, "that_linewidth_without_four_phonon_scattering_percent": 4.7, "cubic_forces_at_classical_thermal_displacements_percent_of_harmonic": 19, "four_phonon_percent_of_heat_carrying_phonons_scattering": 18, "tunnelling_percent_of_conductivity": 30}, "ground_state": {"method": "r²SCAN", "program": "dft", "energy_above_hull_meV_per_atom": 0, "magnetic_order": "none"}, "notes_on_the_results": {"notes": ["The conductivity would be 20% higher without four-phonon scattering, and unchanged in the relaxation-time approximation.", "Our own correction for the longest sound waves, which phono3py's mesh samples poorly, gives 11% of the conductivity.", "The grains' walls are taken to scatter every phonon. The conductivity in grains includes 0.50 W/(m K) of tunnelling, which was calculated again with the walls' scattering added to the modes' widths. The values by axis within one grain include tunnelling.", "Tunnelling isn't calculated again for the mean values without four-phonon scattering and with one isotope of each element, but is held at 0.50 W/(m K).", "By the fitted force constants, the lowest optical mode at Γ is 55 cm⁻¹, moving the atoms mostly along b, with 84% of its kinetic energy on Lu and 12% on O; and the lowest mode of the waves that double the cell, at q = (1/2, 0, 0), is 38 cm⁻¹, moving the atoms mostly along b, with 70% of its kinetic energy on Lu and 18% on O. Under 40 cm⁻¹ the fit can be off by tens of cm⁻¹, and can hide a weak instability. A mode can be low because its atoms are heavy, so these shares needn't show which atom is held most loosely.", "At 600 K its phonons are strongly damped. Heat then also shifts their frequencies, which is left out, and can change the value by a third or more.", "A separate calculation of its harmonic spectrum, by frozen waves, found no imaginary mode at its own wavevectors."]}, "run_times": {"this_property": ["Drawing of randomly displaced supercells: 2 s on 4 vCPUs (AMD EPYC).", "r²SCAN single point, 54 runs: from 13 s (140 atoms, 1 k-point) to 97 s (140 atoms, 2×2×2 k-mesh) on 16 vCPUs, summing to 27 min.", "r²SCAN DFPT permittivity and Born charges with their ground state (28 atoms, 32 k-points, further k-points of its own for the field's response): 27 s on 16 vCPUs (Intel Xeon).", "phono3py and FourPhonon, phonon Boltzmann transport with three-phonon scattering and randomly sampled four-phonon processes, after a fit of force constants to given forces (28 atoms, 165 three-phonon q-points): 5.0 min on 16 vCPUs (AMD EPYC).", "Together these used 8.5 vCPU-hours."]}}